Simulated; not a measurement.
{"formula": "SrSn3S4", "space_group": "Pm", "property": "spontaneous polarisation and its reversal", "method": {"name": "r²SCAN+rVV10, with a search for a non-polar structure from which the Berry phase could be followed, at 0 K", "program": "The DFT code, with our own scripts for that search", "known_error": "In our tests on eight crystals a second program repeated the reference's energy within about 4 meV per atom, but those references all had sound paths to their crystals, and lay less than 200 meV per atom above them."}, "notes": ["The reference was relaxed with its symmetry held, and is given with its own axes, origin and order of sites.", "References were sought only in the crystal's primitive cell. An antipolar order that needs a larger cell wasn't tried, and could lie far lower, even below the crystal.", "The values leave out spin–orbit coupling."], "caution": "The crystal's structure or ground state is in some doubt; see the notes after the results.", "structure": {"cell": {"a": 4.332, "b": 4.044, "c": 11.374, "beta": 92.04}, "sites": [["Sr", "1a", 0, 0, 0], ["Sn", "1a", 0.2075, 0, 0.5103], ["Sn", "1b", 0.5227, 0.5, 0.7302], ["Sn", "1b", 0.7185, 0.5, 0.2417], ["S", "1a", 0.3308, 0, 0.2518], ["S", "1a", 0.9171, 0, 0.7372], ["S", "1b", 0.4901, 0.5, 0.956], ["S", "1b", 0.8238, 0.5, 0.4628]], "relaxed_in": "r²SCAN+rVV10", "starting_structure": "a calculated one from the Open Quantum Materials Database"}, "values": {"spontaneous_polarisation_μC_per_cm2": null, "switching_barrier_upper_bound_meV_per_atom": null, "polar_well_depth_upper_bound_meV_per_atom": 46.6, "ideal_switching_field_upper_bound_MV_per_cm": null, "reference_energy_above_the_crystal_meV_per_atom": 46.6, "reference_structure": {"space_group": "P2/m", "cell": {"a": 4.194, "b": 4.121, "c": 11.72, "beta": 90.96}, "sites": [["Sr", "1a", 0, 0, 0], ["Sn", "1c", 0, 0, 0.5], ["Sn", "2n", 0.4941, 0.5, 0.7473], ["S", "1e", 0.5, 0.5, 0], ["S", "1h", 0.5, 0.5, 0.5], ["S", "2m", 0.0659, 0, 0.7462]]}}, "ground_state": {"method": "r²SCAN+rVV10", "program": "dft", "energy_above_hull_meV_per_atom": 32, "magnetic_order": "none"}, "notes_on_the_results": {"notes": ["No polarisation or barrier is given. The reference is a non-polar structure halfway to the reversed crystal, but it has no gap, or one under 0.15 eV, in r²SCAN+rVV10 (whose gaps are usually too narrow). Each atom is taken straight to a nearby place of its kind in the reversed copy, so routes on which a group turns far, and most on which layers slide, aren't tried.", "Another reference, in space group P2/m, lies 215 meV per atom above the crystal. It gives no polarisation, since it has no gap, or one under 0.15 eV, in r²SCAN+rVV10 (whose gaps are usually too narrow).", "The remaining notes are on the crystal's structure and ground state.", "At its size, the gap in r²SCAN+rVV10 is typically 20 to 40% too narrow, by our tests, and can be under half the real one."]}, "run_times": {"this_property": ["r²SCAN+rVV10 relaxation, 2 runs (8 atoms, 50 k-points): 17 s (9 steps) and 21 s (13 steps) on 4 vCPUs (AMD EPYC).", "r²SCAN+rVV10 relaxation, 3 runs (8 atoms): from 13 s (100 k-points, 7 steps) to 19 s (196 k-points, 8 steps) on 16 vCPUs (AMD EPYC), summing to 46 s.", "r²SCAN+rVV10 single point (8 atoms, 420 k-points): 10 s on 16 vCPUs (AMD EPYC).", "r²SCAN+rVV10 single point with band energies, 2 runs (8 atoms, 120 k-points): 11 s (bands at 186 k-points) and 27 s (bands at 1,048 k-points) on 16 vCPUs (AMD EPYC).", "r²SCAN+rVV10 single point with band energies, 2 runs (8 atoms, 120 k-points): 9 s (bands at 8 k-points) and 10 s (bands at 18 k-points) on 4 vCPUs (AMD EPYC).", "Together these used 29 vCPU-minutes."]}}